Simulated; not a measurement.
{"formula": "VO(HPO4)·4H2O", "space_group": "P-1", "property": "band gap", "method": {"name": "HSE06, without phonons or spin–orbit coupling", "program": "dft", "known_error": "In our tests on seven magnetic oxides of Ti or V, HSE06's gap was 0.9 to 2.2 eV wider than the measured one."}, "notes": ["The least direct gap is taken within one spin.", "Excitations within a partly filled d shell can absorb light far below this gap.", "Coordinates of k are in the reciprocal axes of the conventional cell.", "The remaining notes are on the crystal's structure and ground state.", "r²SCAN+U+rVV10 can choose the wrong magnetic order, or give one to a crystal that really has none.", "A U can give moments to a compound with one d electron that really has none, as it does the metal SrVO₃, and VO₂, whose ions really pair."], "caution": "The crystal's structure or ground state is in some doubt; see the notes after the results.", "values": {"band_gap_eV": 4.05, "gap_type": "indirect, but nearly direct", "valence_top_at": "Γ", "conduction_bottom_at": "zone-boundary point k = (−0.5, 0.5, 0.5)", "least_direct_gap_eV": 4.06, "least_direct_gap_at": "zone-boundary point k = (0, 0.5, −0.5)", "sizes_of_the_largest_moments_within_atomic_spheres_μB": {"V": 0.72, "O": 0.12}}, "structure": {"cell": {"a": 6.358, "b": 8.758, "c": 13.158, "alpha": 91.15, "beta": 104.77, "gamma": 108.6}, "sites": [["V", "2i", 0.0627, 0.3788, 0.3085], ["V", "2i", 0.3439, 0.0053, 0.1979], ["H", "2i", 0.0192, 0.1374, 0.6257], ["H", "2i", 0.0234, 0.7383, 0.102], ["H", "2i", 0.1187, 0.8809, 0.5506], ["H", "2i", 0.178, 0.489, 0.539], ["H", "2i", 0.1355, -0.024, 0.9586], ["H", "2i", 0.2399, 0.2786, 0.0572], ["H", "2i", 0.1876, 0.6764, 0.2635], ["H", "2i", 0.2547, 0.4395, 1.0046], ["H", "2i", 0.2873, 0.8587, 0.4885], ["H", "2i", 0.2932, 0.3629, 0.5146], ["H", "2i", 0.2623, 0.7205, 0.1029], ["H", "2i", 0.2507, 0.6598, 0.9377], ["H", "2i", 0.3259, 0.6818, 0.3847], ["H", "2i", 0.3164, 0.3589, 0.7543], ["H", "2i", 0.3938, 0.0646, -0.0071], ["H", "2i", 0.3485, 0.1094, 0.5048], ["H", "2i", 0.4393, 0.2528, 0.4393], ["H", "2i", 0.4947, 0.6653, 0.0123], ["P", "2i", 0.1311, 1.0007, 0.7558], ["P", "2i", 0.4499, 0.6166, 0.7328], ["O", "2i", -0.0211, 0.3649, 0.1821], ["O", "2i", 0.0347, 0.8568, 0.6696], ["O", "2i", 0.0228, 0.0127, 0.1697], ["O", "2i", 0.1426, 0.157, 0.6952], ["O", "2i", 0.1712, 0.91, 0.4873], ["O", "2i", 0.1787, 0.4131, 0.4834], ["O", "2i", 0.2242, 0.322, 0.9891], ["O", "2i", 0.1805, 0.6262, 0.3295], ["O", "2i", 0.2201, 0.6087, 0.6559], ["O", "2i", 0.1836, 0.7611, 0.1493], ["O", "2i", 0.2706, -0.0003, 0.0203], ["O", "2i", 0.374, 0.0275, 0.8244], ["O", "2i", 0.331, 0.6438, 0.0087], ["O", "2i", 0.3865, 0.3802, 0.335], ["O", "2i", 0.4014, 0.0031, 0.3227], ["O", "2i", 0.4164, 0.4631, 0.7958], ["O", "2i", 0.4582, 0.2207, 0.5111], ["O", "2i", 0.4548, 0.2413, 0.181]], "relaxed_in": "r²SCAN+U+rVV10 (U = 1 eV on V)", "starting_structure": "a measured one from the Crystallography Open Database"}, "ground_state": {"method": "r²SCAN+U+rVV10", "program": "dft", "energy_above_hull_meV_per_atom": 3, "band_gap_eV": 2.34, "magnetic_order": "ferromagnetic", "kind_of_order_is_decided_in_this_method": false}, "notes_on_the_results": {"notes": ["Both edges belong to the majority spin.", "The remaining notes are on the crystal's structure and ground state.", "The magnetic order is undecided, since the lowest states are too close to rank with confidence."]}, "run_times": {"this_property": ["HSE06 single point with band energies (80 atoms, 16 k-points, bands at 4 k-points, spin-polarised): 12 min on 32 vCPUs (AMD EPYC)."]}}